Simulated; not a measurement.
{"formula": "IrAl6Si2", "space_group": "P-62m", "property": "optical response and colour of a metal", "method": {"name": "r²SCAN", "program": "dft", "known_error": "In our tests on 21 metals, its reflectance near 633 nm missed the measured one by 4 percentage points in the median, but by 19 to 28 in copper, TiN and AuAl₂, and in an earlier test by 38 in VN."}, "notes": ["The spectrum is that of independent particles, without local fields or spin–orbit coupling. The free electrons' damping isn't calculated, but taken as 0.1 eV. The transitions between bands are smeared by 0.1 eV, and their lifetimes, which would smooth peaks and dips, are left out.", "A reflectance is a flat surface's at normal incidence, and the colour is that of its mirror reflection in daylight. They and ε are means over polarisations. The film is free-standing and has that mean ε, and the sunlight is AM1.5G. The sphere is far smaller than the wavelength, and a value for a range is a mean over photon energy.", "The lowest plasmon is taken as the first energy at which ε₁ rises through zero with an ε₂ under 2, or under 5 if that zero is sharp. The strongest peak of energy loss can lie far higher. Over 8 eV ε₁ often grazes zero, so the plasmon can be many eV wide, and another zero could have counted. Its energy hasn't been tested against measurement."], "values": {"unscreened_plasma_energy_of_free_electrons_eV": 5.24, "least_unscreened_plasma_energy_over_polarisations_eV": 4.26, "polarisation_of_plasmon_and_onset": "along c", "lowest_plasmon_eV": 18.19, "interband_onset_eV": null, "reflectance_percent": {"450 nm": 67, "550 nm": 63, "633 nm": 59, "650 nm": 58}, "permittivity_at_633_nm": {"ε1": 16, "ε2": 35}, "interband_ε2": {"0.5 eV": 29, "0.75 eV": 42, "1 eV": 29, "1.25 eV": 21, "1.5 eV": 28, "2 eV": 37, "3 eV": 29, "5 eV": 6.5}, "colour_CIELAB": {"L*": 83, "a*": -1, "b*": -3, "C*": 4}, "sunlight_absorbed_by_an_opaque_piece_percent": 38, "daylight_through_a_10_nm_film_percent": 9, "width_of_hyperbolic_range_eV": 0.0, "absorption_of_a_small_sphere_in_water_um2_per_um3": {"400 to 700 nm": 6.8, "700 to 1350 nm": 3.8}, "mean_interband_ε2_from_800_to_2500_nm": 30}, "structure": {"cell": {"a": 6.659, "c": 3.735}, "sites": [["Ir", "1a", 0, 0, 0], ["Al", "3f", 0.3839, 0, 0], ["Al", "3g", 0.7428, 0, 0.5], ["Si", "2d", "1/3", "2/3", 0.5]], "relaxed_in": "r²SCAN", "starting_structure": "a calculated one from the Alexandria database"}, "ground_state": {"method": "r²SCAN", "program": "dft", "energy_above_hull_meV_per_atom": 70, "magnetic_order": "none"}, "notes_on_the_results": {"notes": ["The free electrons' plasma energy is 5.24 eV (4.3 across c and 6.8 along c). The plasmon is given for light polarised along c, where the crystal conducts best. That polarisation's ε₁ first rises through zero at 1.19 eV, but with an ε₂ of 25 that is too damped to count as a plasmon. The lowest zero that is sharp, or has little loss, is the plasmon at 18.19 eV.", "Up to 8 eV, the mean ε₂ of the transitions between bands has local peaks of 42 at 0.8 eV and 42 at 2.2 eV. For light polarised along c, the ε₂ of the transitions between bands is already over 1 at 0.3 eV, the lowest energy that is looked at, so no onset is given. A clear window, in which it stays under 1 just above the plasmon, is looked for only where the plasmon lies under 5 eV.", "Between 0.5 and 5 eV, a small sphere of it in water absorbs with its most prominent peak at 1.15 eV, where its cross-section for each volume is 4.9 μm² per μm³ and ε is −3.4 + 24i for the polarisation that absorbs most. By 5 eV that cross-section has risen further, to 44. The sphere's plasmon needs ε₁ near −3.5 and a small ε₂.", "From 2.24 eV to 2.55 eV, ε₁ is negative for one polarisation and positive for another, and that is the widest of several such stretches. But to count as hyperbolic it has to be larger in size than ε₂ in both, and no such range is 0.05 eV wide. Within that stretch it comes nearest at 2.44 eV, where ε is 5.5 + 44i across c and −4.2 + 34i along c."]}, "run_times": {"this_property": ["r²SCAN single point with independent-particle optics (9 atoms, 588 k-points, 72 bands, k·p interpolation between the k-points): 40 s on 4 vCPUs (AMD EPYC)."]}}